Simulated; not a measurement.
{"formula": "BaCu2Zn", "space_group": "Pmmn", "property": "orbital make-up of the electronic states", "method": {"name": "r²SCAN, with Löwdin's projections of the states", "program": "our DFT code", "known_error": "In our tests on 61 crystals, our DFT code and VASP agreed within 0.05 eV on a centre and 1 point on a share nine times in ten, but another choice of orbitals often changes a share by 10 to 60% of itself, and typically moves a centre by 0.1 eV, or by 0.3 for an early metal's d and 0.7 for a metal's p."}, "notes": ["Our DFT code projects the states on free atoms' orbitals, made orthogonal by Löwdin's method, and our own script averages over energy, so counts and shares are approximate.", "A shell's centre is the mean energy of the middle 80% of its filled states, over all its element's atoms, and its marks are the means around their 10% and 90% points. Its count includes its share of the bonds, so a formally empty shell has one too.", "In our tests against measurement (in arXiv:1505.05245 and arXiv:2007.11150), r²SCAN put the d states of Zn and Cd 1.6 to 3.2 eV too high.", "Energies are from the Fermi level, and states are counted down to −12 eV, or −17 for Ba 5p and Zn 3d. A shell may have gaps between its marks, so its centre is a mean and needn't be a level. Weight in a distant band can pull a mark far out, and the centre too.", "Densities of states are of both spins, and are converged to about 5%, except beside narrow peaks and in dips. Those at the Fermi level are averaged over about 0.1 eV, so beside a steep edge they take in its tail.", "The empty d shell of Ba is projected on for the shares, and not for the counts.", "The d shell of Ba is wide enough to take in part of the neighbours' states, so its weight at the Fermi level can be too high.", "These states are calculated without spin–orbit coupling, which would split Ba 5p."], "caution": "Some of these results are doubtful; see the notes after them.", "values": {"filled_shells": {"Ba 5p": {"electrons_per_atom": 6.0, "centre_eV": -14.22, "lower_mark_eV": -14.5, "upper_mark_eV": -14.1}, "Cu 3d": {"electrons_per_atom": 9.8, "centre_eV": -3.16, "lower_mark_eV": -3.9, "upper_mark_eV": -2.4}, "Zn 3d": {"electrons_per_atom": 10.0, "centre_eV": -7.43, "lower_mark_eV": -7.6, "upper_mark_eV": -7.2}}, "states_at_the_fermi_level_per_eV_per_atom": 0.58, "mean_states_per_eV_per_atom_in_ranges_from_the_fermi_level": {"−1.5 to 0 eV": 0.39, "−0.3 to 0 eV": 0.46, "0 to 0.3 eV": 0.65, "0 to 1.5 eV": 0.63}, "shares_at_the_fermi_level_percent": {"Ba 5d": 46, "Cu 3d": 9, "the rest": 45}, "states_at_the_fermi_level_per_eV_per_atom_of_its_element": {"Ba 5d": 1.05, "Cu 3d": 0.11, "Zn 3d": 0.01}}, "structure": {"origin_choice": 2, "cell": {"a": 4.311, "b": 6.978, "c": 5.946}, "sites": [["Ba", "2a", 0.25, 0.25, 0.1059], ["Cu", "4e", 0.25, 0.0676, 0.5849], ["Zn", "2b", 0.25, 0.75, 0.3983]], "relaxed_in": "r²SCAN", "starting_structure": "a calculated one from the Alexandria database"}, "ground_state": {"method": "r²SCAN", "program": "our DFT code", "energy_above_hull_meV_per_atom": 20, "magnetic_order": "none"}, "notes_on_the_results": {"notes": ["Within 1.5 eV of the Fermi level the density of states, per eV and atom and averaged over about 0.1 eV, is highest (0.81) at +0.80 eV. Within 1.5 eV of the Fermi level it is lowest (0.30) at the lower end of that range.", "The rest of the states lies in shells that aren't named, such as most elements' outer s, or in no orbital, as between the atoms. At the Fermi level it is so large that the named shells are a poor description. Most metals' empty p shells aren't projected on, so their neighbours' counts and shares take in part of that weight.", "The remaining notes are on the crystal's structure and ground state.", "The crystal lies 20 meV per atom above another structure of this formula, one from Alexandria in space group R-3m."]}, "run_times": {"this_property": ["Our DFT code, r²SCAN single point with density of states, 2 runs (8 atoms, 240 k-points, 1,650-point k-mesh for the density of states): 31 to 47 s each on 16 vCPUs (Intel Xeon).", "Of these, the runs added for the analysis of the shells (methods run: r²SCAN) used 8.3 vCPU-minutes.", "Of these, the runs added for the analysis of the Fermi level (methods run: r²SCAN) used 13 vCPU-minutes.", "A calculation may also rest on runs that weren't added for it."]}}